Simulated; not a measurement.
{"formula": "MoS2", "space_group": "R3m", "property": "a dopant's or impurity's charge states, levels and formation energy", "of": {"defect": "Ru on Mo's site"}, "series": ["Guests on Mo's site in MoS2 (R3m)", "Ru on Mo's site in different crystals"], "results": {"r²SCAN+rVV10": {"method": {"name": "r²SCAN+rVV10 supercell at one k-point, searched from several starting structures in PBEsol, corrected for its size, and set against HSE06's band edges, with the energies of the states that are stable or nearly so from a larger supercell of 96 atoms at four k-points", "program": "VASP 6.6.1 for the supercells and the alignment of the band edges, and our DFT code for the host's permittivities, gap in HSE06 and competing phases, with our own scripts for the search, the relaxations and the size correction", "known_error": "As it's run here, against 33 measured levels of 4d and 5d metals on a site (21 in Si or Ge), this method was 0.18 eV off on average, or 14% of the gap (35% at worst), and mostly too high, where guessing mid-gap is 26% off. Any that it didn't find in the gap (5) count as at its edge. That passed our mark. The tests of the method as it's run here weren't blind: the calculation, and our rules for which values count, were refined after results on those cases had been seen, though nothing was fitted to them. Formation energies were checked only for 8 interstitial 3d metals in Si, and were 0.43 eV (16%) from measured ones on average, and mostly too low.", "formation_energies": "They are VASP's, all lowered by 0.02 eV, which is our DFT code's difference from it on single points at a charge of 0, each with its own elements. That is because VASP's PAW files here are lighter."}, "values": {"host_band_gap_in_HSE06_eV": 1.43, "stable_charges": [2, 1, 0, -1], "transition_levels": [{"charges": "+2/+1", "above_valence_band_eV": 0.15, "below_conduction_band_eV": 1.28}, {"charges": "+1/0", "above_valence_band_eV": 0.57, "below_conduction_band_eV": 0.86}, {"charges": "0/-1", "above_valence_band_eV": 1.17, "below_conduction_band_eV": 0.25}], "formation_energy_with_fermi_level_at_valence_band_top_eV": {"+2": 1.54, "+1": 1.69, "0": 2.26, "-1": 3.43, "-2": 5.06, "-3": 7.07}, "formation_energy_with_fermi_level_in_mid_gap_eV": 2.26, "growth_for_these_energies": {"favours_the_defect": "most", "chemical_potentials_from_elements_at_0_K_eV": {"Ru": -2.21, "Mo": -2.97}, "in_equilibrium_with": ["solid RuS₂ from the Materials Project"]}, "unpaired_electrons": {"+2": 0, "+1": 1, "0": null, "-1": null}, "capture_of_a_carrier": {"check_of_the_relaxation_energy": {"method": "r²SCAN+rVV10 in VASP, on its own structures, corrected for each cell's size", "in_the_first_supercell_at_one_k_point_eV": 0.17, "in_96_atoms_with_four_k_points_eV": 0.18}, "charge_before": 1, "captures": "electron", "zero_phonon_line_eV": 0.86, "relaxation_energy_eV": 0.17, "mean_phonon_energy_meV": 22, "huang_rhys_factor": 7.5, "classical_barrier_to_nonradiative_capture_eV": 0.73, "emission_peak_if_radiative_eV": 0.69, "emission_width_at_300_K_eV": 0.22}}, "bader_charges": {"method": "Bader's partition of r²SCAN+rVV10's density in our DFT code, on VASP's structures and spins, in units of e. They are usually much smaller than formal charges.", "by_the_cell's_charge": {"+2": {"guest": 0.63, "atom_that_it_replaces": 1.33, "nearest_neighbours": [{"element": "S", "count": 6, "mean_charge": -0.5, "in_the_perfect_crystal": -0.66}]}, "+1": {"guest": 0.65, "atom_that_it_replaces": 1.33, "nearest_neighbours": [{"element": "S", "count": 6, "mean_charge": -0.53, "in_the_perfect_crystal": -0.66}]}, "0": {"guest": 0.61, "atom_that_it_replaces": 1.33, "nearest_neighbours": [{"element": "S", "count": 6, "mean_charge": -0.55, "in_the_perfect_crystal": -0.66}]}, "−1": {"guest": 0.62, "atom_that_it_replaces": 1.33, "nearest_neighbours": [{"element": "S", "count": 6, "mean_charge": -0.58, "in_the_perfect_crystal": -0.66}]}}}, "second_code": {"method": "Our DFT code repeated the stable states in r²SCAN+rVV10 as single points on VASP's structures and spins, with its own PAW files and its own energies of the elements. It then searched each for a lower electronic state, with the spin free and the atoms held. The structures, the band edges, any change in a larger supercell and any hydrogen-like estimate are taken from the first calculation, so those aren't checked.", "levels_above_valence_band": {"(+2/+1)": {"VASP_eV": 0.15, "dft_eV": 0.15, "difference_as_percent_of_the_gap": 0.3}, "(+1/0)": {"VASP_eV": 0.57, "dft_eV": 0.56, "difference_as_percent_of_the_gap": -0.3}, "(0/−1)": {"VASP_eV": 1.17, "dft_eV": 1.16, "difference_as_percent_of_the_gap": -1.1}}, "formation_energy_from_the_elements_in_mid_gap": {"VASP_eV": 3.04, "dft_eV": 3.02, "difference_as_percent": -0.7}, "search_by_charge": {"+2": "It found no state more than 0.05 eV lower.", "+1": "It found no state more than 0.05 eV lower.", "0": "It found no state more than 0.05 eV lower.", "−1": "It found no state more than 0.05 eV lower."}}, "g0w0": {"method": "Our DFT code ran G₀W₀ from r²SCAN, without spin–orbit coupling, on the host's own cell, with a k-mesh of 9×9×4, and on the defect's closed shells, with the supercell's 48 sites and one k-point. A closed shell's quasiparticle gives the level with the atoms held, and our own code corrects that for the cell's size, taking its charge as a point. It also adds the change that treating the layers as dielectric slabs makes to r²SCAN+rVV10's level in that cell. VASP's energy of the relaxation that follows is added where an electron leaves, and subtracted where one arrives. A level that takes several electrons at once is the mean of its steps. These levels weren't converged in the cell's size or checked against measurements, and a d or f level can depend strongly on the functional from which G₀W₀ starts.", "host's_gap_eV": 1.37, "levels": {"(+2/+1)": {"r²SCAN+rVV10's_level_as_percent_of_HSE06's_gap": 10, "G₀W₀'s_level_above_its_valence_band_eV": 0.0, "as_percent_of_its_gap": 0, "steps": [{"from_charge": 2, "to_charge": 1, "G₀W₀'s_level_with_the_atoms_held_eV": 0.13, "r²SCAN+rVV10's_relaxation_energy_eV": 0.12, "change_in_a_larger_supercell_eV": -0.02}]}, "(+1/0)": {"r²SCAN+rVV10's_level_as_percent_of_HSE06's_gap": 40, "G₀W₀'s_level_above_its_valence_band_eV": 0.42, "as_percent_of_its_gap": 31, "steps": [{"from_charge": 0, "to_charge": 1, "G₀W₀'s_level_with_the_atoms_held_eV": 0.18, "r²SCAN+rVV10's_relaxation_energy_eV": 0.23, "change_in_a_larger_supercell_eV": 0.01}]}, "(0/−1)": {"r²SCAN+rVV10's_level_as_percent_of_HSE06's_gap": 82, "G₀W₀'s_level_above_its_valence_band_eV": 1.14, "as_percent_of_its_gap": 83, "steps": [{"from_charge": 0, "to_charge": -1, "G₀W₀'s_level_with_the_atoms_held_eV": 1.2, "r²SCAN+rVV10's_relaxation_energy_eV": 0.07, "change_in_a_larger_supercell_eV": 0.01}]}}}}, "HSE06": {"method": {"name": "HSE06 supercell at one k-point, with the atoms relaxed from where r²SCAN+rVV10 left them after a search in PBEsol, and also from where the other hybrid did, and corrected for its size, with r²SCAN+rVV10's changes of energy in a larger supercell of 96 atoms at four k-points", "program": "Our DFT code, after the semilocal runs in VASP 6.6.1, with our own scripts for the search, the relaxations and the size correction", "known_error": "As it's run here, against 33 measured levels of 4d and 5d metals on a site (21 in Si or Ge), this method was 0.12 eV off on average, or 10% of the gap (32% at worst), and mostly too high, where guessing mid-gap is 26% off. Any that it didn't find in the gap (6) count as at its edge. That passed our mark. The tests of the method as it's run here weren't blind: the calculation, and our rules for which values count, were refined after results on those cases had been seen, though nothing was fitted to them."}, "values": {"host_band_gap_eV": 1.3, "stable_charges": [1, 0, -1], "transition_levels": [{"charges": "+1/0", "above_valence_band_eV": 0.35, "below_conduction_band_eV": 0.95}, {"charges": "0/-1", "above_valence_band_eV": 1.02, "below_conduction_band_eV": 0.28}], "capture_of_a_carrier": {"check_of_the_relaxation_energy": {"method": "r²SCAN+rVV10 in VASP, on its own structures, corrected for each cell's size", "in_the_first_supercell_at_one_k_point_eV": 0.17, "in_96_atoms_with_four_k_points_eV": 0.18}, "charge_before": 1, "captures": "electron", "zero_phonon_line_eV": 0.95, "relaxation_energy_eV": 0.2, "mean_phonon_energy_meV": 25, "huang_rhys_factor": 8.2, "classical_barrier_to_nonradiative_capture_eV": 0.69, "emission_peak_if_radiative_eV": 0.75, "emission_width_at_300_K_eV": 0.25}}}, "DD-RSH-CAM": {"method": {"name": "DD-RSH-CAM supercell at one k-point, with the atoms relaxed from where r²SCAN+rVV10 left them after a search in PBEsol, and also from where the other hybrid did, and corrected for its size, with r²SCAN+rVV10's changes of energy in a larger supercell of 96 atoms at four k-points", "program": "Our DFT code, after the semilocal runs in VASP 6.6.1, with our own scripts for the search, the relaxations and the size correction", "known_error": "As it's run here, against 31 measured levels of 4d and 5d metals on a site (21 in Si or Ge), this method was 0.17 eV off on average, or 13% of the gap (32% at worst), and mostly too high, where guessing mid-gap is 25% off. Any that it didn't find in the gap (6) count as at its edge. That passed our mark. It gave no value for 2 more. The tests of the method as it's run here weren't blind: the calculation, and our rules for which values count, were refined after results on those cases had been seen, though nothing was fitted to them."}, "values": {"host_band_gap_eV": 1.32, "stable_charges": [1, 0, -1], "transition_levels": [{"charges": "+1/0", "above_valence_band_eV": 0.36, "below_conduction_band_eV": 0.96}, {"charges": "0/-1", "above_valence_band_eV": 0.97, "below_conduction_band_eV": 0.35}]}}}, "formation_energy_from_the_elements_in_mid_gap": {"about": "The guest comes from its element at 0 K, and any atom that it replaces returns to its own, so no compound limits their chemical potentials. The Fermi level is in the middle of HSE06's gap, and each method has its own lowest charge there. The elements have r²SCAN's structures and magnetic orders in each method, but for weak moments and moves worth under 0.05 eV, and any change that r²SCAN found in a larger supercell is added in each. Unless it's noted otherwise, the r²SCAN and rev-vdW-DF2 values are VASP's, shifted by our DFT code's difference from it on single points in r²SCAN. The HSE06 value comes from the same code and supercells as its levels, with no dispersion forces. The rev-vdW-DF2 value comes from single points in VASP on r²SCAN's structures and spins, at each charge within 0.5 eV of the lowest in r²SCAN. HSE06's and rev-vdW-DF2's formation energies haven't been checked against measurements. HSE06's value rests on elemental Mo and Ru, and a hybrid is poorly suited to a metal with partly filled d bands.", "r²SCAN+rVV10": {"program": "VASP, shifted towards our DFT code", "charge": 0, "energy_eV": 3.02}, "HSE06": {"program": "our DFT code", "charge": 0, "energy_eV": 2.77, "by_charge_with_fermi_level_at_valence_band_top_eV": {"+1": 2.42, "0": 2.77, "−1": 3.79}}, "rev-vdW-DF2": {"program": "VASP, shifted towards our DFT code", "charge": 0, "energy_eV": 2.97}, "agreement": {"on_the_sign": "they agree", "spread_eV": 0.25, "spread_as_percent_of_the_mean_size": 9}}, "explaining_quantities": {"about": "These are for the first supercell, and the charges that came out stable, except those whose energy is only an estimate. Each functional relaxes from the last one's structure, and stops once it's predicted to gain under 8 meV more (16 in r²SCAN, after its first step), so distances may be a few hundredths of an Å off its own minimum, or still the last one's. One k-point can split bonds that should be equal, by as much as 6% for a soft centre in a narrow gap, and so a splitting of that size doesn't show a real distortion. A guest's move off its site may be false too. Orbitals are Kohn–Sham ones at the supercell's one k-point, which misses the band edges, and count from that functional's own valence-band top with no correction for the cell's charge, so they aren't transition levels. The nearest atoms needn't all be bonded.", "host_band_edges_on_r²SCAN+rVV10's_structure_with_the_mean_potentials_aligned": {"r²SCAN+rVV10": {"valence_band_top_eV": 0.0, "conduction_band_bottom_eV": 1.03}, "HSE06": {"valence_band_top_eV": -0.29, "conduction_band_bottom_eV": 1.14}}, "host_static_permittivity_in_r²SCAN_principal_values": [5.9, 14.9, 14.9], "r²SCAN+rVV10": {"moments_and_shares": "within VASP's atomic spheres", "nearest_atoms_of_the_replaced_atom_Å": {"S": [2.4, 2.4, 2.4, 2.4, 2.4, 2.4]}, "by_charge": {"+2": {"no_atom_moved_in_this_functional": true, "nearest_atoms_Å": {"S": [2.37, 2.37, 2.37, 2.37, 2.37, 2.38]}, "guest_off_its_site_Å": 0.0, "largest_move_of_a_host_atom_Å": 0.03, "the_cell's_moment_μB": 0, "highest_filled_orbital": {"eV": -0.61, "percent_on_the_guest": 2}, "lowest_empty_orbital": {"eV": 0.44, "percent_on_the_guest": 23}}, "+1": {"no_atom_moved_in_this_functional": true, "nearest_atoms_Å": {"S": [2.34, 2.34, 2.39, 2.38, 2.39, 2.39]}, "guest_off_its_site_Å": 0.12, "largest_move_of_a_host_atom_Å": 0.07, "the_cell's_moment_μB": 1, "moment_on_the_guest_μB": 0.31, "highest_filled_orbital": {"eV": 0.11, "percent_on_the_guest": 26}, "lowest_empty_orbital": {"eV": 0.59, "percent_on_the_guest": 27}}, "0": {"is_settled": false, "no_atom_moved_in_this_functional": true, "nearest_atoms_Å": {"S": [2.31, 2.32, 2.39, 2.39, 2.39, 2.39]}, "guest_off_its_site_Å": 0.27, "largest_move_of_a_host_atom_Å": 0.15, "the_cell's_moment_μB": 0, "highest_filled_orbital": {"eV": 0.15, "percent_on_the_guest": 24}, "lowest_empty_orbital": {"eV": 0.8, "percent_on_the_guest": 24}}, "-1": {"is_settled": false, "no_atom_moved_in_this_functional": true, "nearest_atoms_Å": {"S": [2.33, 2.33, 2.37, 2.37, 2.4, 2.4]}, "guest_off_its_site_Å": 0.27, "largest_move_of_a_host_atom_Å": 0.17, "the_cell's_moment_μB": 1, "moment_on_the_guest_μB": 0.28, "highest_filled_orbital": {"eV": 0.59, "percent_on_the_guest": 24}, "lowest_empty_orbital": {"eV": 1.0, "percent_on_the_guest": 21}}}}, "HSE06": {"moments_and_shares": "Hirshfeld's and Voronoi's, in our DFT code", "nearest_atoms_of_the_replaced_atom_Å": {"S": [2.39, 2.39, 2.39, 2.39, 2.39, 2.39]}, "by_charge": {"+1": {"nearest_atoms_Å": {"S": [2.33, 2.33, 2.37, 2.38, 2.38, 2.38]}, "guest_off_its_site_Å": 0.14, "largest_move_of_a_host_atom_Å": 0.08, "the_cell's_moment_μB": 1, "moment_on_the_guest_μB": 0.28, "highest_filled_orbital": {"eV": -0.12, "percent_on_the_guest": 18}, "lowest_empty_orbital": {"eV": 0.98, "percent_on_the_guest": 18}}, "0": {"nearest_atoms_Å": {"S": [2.3, 2.3, 2.38, 2.38, 2.38, 2.38]}, "guest_off_its_site_Å": 0.27, "largest_move_of_a_host_atom_Å": 0.15, "the_cell's_moment_μB": 0, "highest_filled_orbital": {"eV": -0.04, "percent_on_the_guest": 15}, "lowest_empty_orbital": {"eV": 1.23, "percent_on_the_guest": 19}}, "-1": {"nearest_atoms_Å": {"S": [2.31, 2.31, 2.36, 2.36, 2.39, 2.39]}, "guest_off_its_site_Å": 0.28, "largest_move_of_a_host_atom_Å": 0.18, "the_cell's_moment_μB": 1, "moment_on_the_guest_μB": 0.28, "highest_filled_orbital": {"eV": 0.38, "percent_on_the_guest": 17}, "lowest_empty_orbital": {"eV": 1.39, "percent_on_the_guest": 10}}}}, "DD-RSH-CAM": {"moments_and_shares": "Hirshfeld's and Voronoi's, in our DFT code", "nearest_atoms_of_the_replaced_atom_Å": {"S": [2.39, 2.39, 2.39, 2.39, 2.39, 2.39]}, "by_charge": {"+1": {"no_atom_moved_in_this_functional": true, "nearest_atoms_Å": {"S": [2.33, 2.33, 2.37, 2.37, 2.37, 2.37]}, "guest_off_its_site_Å": 0.12, "largest_move_of_a_host_atom_Å": 0.07, "the_cell's_moment_μB": 1, "moment_on_the_guest_μB": 0.33, "highest_filled_orbital": {"eV": -0.1, "percent_on_the_guest": 16}, "lowest_empty_orbital": {"eV": 1.0, "percent_on_the_guest": 17}}, "0": {"nearest_atoms_Å": {"S": [2.3, 2.3, 2.38, 2.38, 2.38, 2.38]}, "guest_off_its_site_Å": 0.26, "largest_move_of_a_host_atom_Å": 0.15, "the_cell's_moment_μB": 0, "highest_filled_orbital": {"eV": -0.03, "percent_on_the_guest": 14}, "lowest_empty_orbital": {"eV": 1.21, "percent_on_the_guest": 19}}, "-1": {"nearest_atoms_Å": {"S": [2.31, 2.32, 2.36, 2.36, 2.39, 2.39]}, "guest_off_its_site_Å": 0.27, "largest_move_of_a_host_atom_Å": 0.17, "the_cell's_moment_μB": 1, "moment_on_the_guest_μB": 0.31, "highest_filled_orbital": {"eV": 0.31, "percent_on_the_guest": 16}, "lowest_empty_orbital": {"eV": 1.39, "percent_on_the_guest": 10}}}}}, "structure": {"host": {"relaxed_in": "r²SCAN+rVV10", "relaxed_by": "our DFT code", "cell": {"a": 3.175, "c": 18.585}, "sites": [["Mo", "3a", 0, 0, 0], ["S", "3a", 0, 0, 0.2497], ["S", "3a", 0, 0, 0.417]], "starting_structure": "a measured one from the Crystallography Open Database"}, "defect_in_r²SCAN+rVV10": {"supercell_vectors_Å": [[6.351, -3.667, -6.195], [0.0, 7.333, -6.195], [6.351, 3.667, 6.195]], "the_16_nearest_atoms_from_the_guest_by_charge_Å": {"+2": [["S", -1.57, -0.91, -1.53], ["S", 0.0, 1.81, 1.53], ["S", 0.0, 1.81, -1.53], ["S", 1.57, -0.9, 1.53], ["S", -1.57, -0.9, 1.53], ["S", 1.57, -0.91, -1.53], ["Mo", 1.59, -2.74, 0.0], ["Mo", -1.59, -2.75, 0.0], ["Mo", -1.59, 2.75, 0.0], ["Mo", 1.59, 2.75, 0.0], ["Mo", 3.18, 0.0, 0.0], ["Mo", -3.18, 0.0, 0.0], ["S", -3.18, 1.83, -1.56], ["S", 0.0, -3.67, -1.56], ["S", 3.18, 1.84, -1.56], ["S", -3.18, 1.83, 1.56]], "+1": [["S", 0.0, 1.75, -1.56], ["S", 0.0, 1.75, 1.55], ["S", -1.53, -1.03, 1.51], ["S", 1.53, -1.03, 1.51], ["S", -1.53, -1.03, -1.51], ["S", 1.53, -1.03, -1.51], ["Mo", 1.58, 2.65, 0.0], ["Mo", -1.58, 2.65, 0.0], ["Mo", 3.16, -0.13, 0.0], ["Mo", -3.16, -0.13, 0.0], ["Mo", -1.58, -2.93, 0.0], ["Mo", 1.58, -2.93, 0.0], ["S", 3.17, 1.71, -1.56], ["S", -3.17, 1.71, -1.56], ["S", 3.17, 1.71, 1.56], ["S", -3.17, 1.71, 1.56]], "0, not settled": [["S", 0.0, 1.68, -1.59], ["S", 0.0, 1.7, 1.58], ["S", 1.46, -1.19, 1.47], ["S", -1.46, -1.19, -1.47], ["S", 1.46, -1.19, -1.47], ["S", -1.47, -1.19, 1.47], ["Mo", -1.57, 2.53, -0.01], ["Mo", 1.57, 2.53, -0.01], ["Mo", 3.14, -0.28, 0.0], ["Mo", -3.14, -0.28, 0.0], ["Mo", 1.57, -3.13, 0.0], ["Mo", -1.57, -3.13, 0.0], ["S", 3.15, 1.56, 1.55], ["S", -3.15, 1.56, 1.55], ["S", 3.15, 1.55, -1.56], ["S", -3.15, 1.55, -1.56]], "-1, not settled": [["S", -0.08, 1.69, -1.59], ["S", -0.08, 1.7, 1.59], ["S", 1.42, -1.19, 1.48], ["S", 1.42, -1.19, -1.49], ["S", -1.54, -1.13, -1.45], ["S", -1.54, -1.13, 1.45], ["Mo", 1.5, 2.54, 0.0], ["Mo", -1.67, 2.54, 0.0], ["Mo", 3.08, -0.27, 0.0], ["Mo", -3.29, -0.25, 0.0], ["Mo", 1.5, -3.12, 0.0], ["Mo", -1.66, -3.1, 0.0], ["S", 3.08, 1.57, -1.55], ["S", 3.08, 1.57, 1.55], ["S", -3.25, 1.58, -1.55], ["S", -3.25, 1.58, 1.55]]}}}, "notes": {"on all the methods": ["Charges from +2 to −4 were calculated, in a supercell of 48 atoms whose images lie 9.6 Å apart. There, at one mean-value k-point, away from Γ, VASP relaxed 71 defect structures with PBEsol, and then, with r²SCAN+rVV10, the best at each charge that the defect held. A relaxation stops, often at its first step in the second functional, once it is predicted to gain under 4 meV more in the first or 8 meV in the second (16 after its first step), and that gain is counted. One that runs out of steps may have up to 50 meV left. The size correction (after Kumagai and Oba) uses a static permittivity of 5.9 to 14.9 by axis. That correction takes the crystal as uniform, and served for the search's comparisons of sites, structures and spins in PBEsol and r²SCAN+rVV10, and for relaxation energies. For the formation energies and levels it was then replaced, in each functional and supercell, by a like correction for a Gaussian charge in a stack of dielectric slabs, one for each layer, with 0.7 Å of vacuum between them and the same overall permittivities. That includes a dipole across the nearest gap between layers, whose size was matched to the far atoms' potentials. None of the tests against measurements used the slabs. Of the structures in PBEsol, 28 began from random distortions, at charges of +2, +1, 0, −1 and −2. Where PBEsol left other forms near the best there, the lowest few were relaxed in r²SCAN+rVV10 too. Last, seven in PBEsol began from the best structure of a nearby charge. That stage found no clearly lower state that is counted.", "Only the nearest neighbours are listed, so longer bonds may be left out.", "Every value leaves out spin–orbit coupling, which in r²SCAN+rVV10 narrows the host's gap by 0.03 eV (3%).", "The host was relaxed with its symmetry kept. On a coarser k-mesh that both codes took, VASP's gap with the supercell's PAW files differs from our DFT code's in HSE06 by +0.014 eV (+1.0%), and in DD-RSH-CAM by +0.005 eV (+0.4%).", "DD-RSH-CAM's share of exact exchange comes from the electronic permittivity in r²SCAN, and wasn't made self-consistent. Fitted to the screening in the random-phase approximation on r²SCAN's bands, its inverse range is 1.39 Å⁻¹.", "The search can still miss a lower structure. In 91 settled defects of a random sample, twelve further random starting structures at each charge that they held lowered the least energy at some Fermi level by over 0.1 eV in 11, in r²SCAN's first supercell. The median of those falls was 0.4 eV (17% of the gap), and the largest 1.9 eV. Counting unstable charges too, 27 of 424 states fell by over 0.1 eV. This record's values include no such further random structures.", "To scale any error here, 0.1 eV is 7% of this crystal's gap in HSE06. The tests and other runs of ours that the methods' notes cite mostly used earlier builds of the programs."], "on r²SCAN+rVV10": ["Aligned by the mean electrostatic potential, HSE06's valence-band top lies 0.29 eV below r²SCAN+rVV10's, and its conduction-band bottom 0.11 eV above r²SCAN+rVV10's, whose gap is 1.03 eV with the supercell's settings. Unless it is said below, a deep level stays put while those edges move, so its depth changes by that edge's shift.", "With r²SCAN+rVV10, VASP also relaxed the states that are stable or nearly so in a larger supercell, of 96 atoms whose images lie 12.7 Å apart, and corrected them likewise. That changed their energies by +0.06 eV at +2, +0.04 eV at +1, +0.05 eV at 0, +0.06 eV at −1 and +0.08 eV at −2. In that cell they and the perfect crystal were last relaxed with four k-points in place of one, which by itself changed their energies by up to 0.09 eV. The results include those changes, while the structures and the relaxation that follows a capture are the first cell's. Any other charge takes the change of the nearest one that was repeated. Counting from the valence-band top, the first cell alone gave (+2/+1) at 0.16 eV; (+1/0) at 0.56 eV; (0/−1) at 1.16 eV.", "At a charge of −1, with one unpaired electron and 61% of the atoms' spin on one Mo and one Ru, it has 6 S at 2.33 to 2.40 Å, where Mo had 6 S at 2.40 Å, and lies 0.3 Å off the site. At a charge of 0, it has 6 S at 2.31 to 2.39 Å, where Mo had 6 S at 2.40 Å, and lies 0.3 Å off the site. At a charge of +1, with one unpaired electron and 70% of the atoms' spin on one Ru and two Mo, it has 6 S at 2.34 to 2.39 Å, where Mo had 6 S at 2.40 Å. At a charge of +2, it has 6 S at 2.37 Å, where Mo had 6 S at 2.40 Å.", "At a charge of +1 the defect can capture an electron from the conduction-band bottom, which frees 0.86 eV. The atoms then move, by 2.2 amu^½ Å in mass-weighted distance, and give 0.17 eV to phonons, so the emission peaks at 0.69 eV. By the forces that set off that motion, the phonons' mean energy is 22 meV, and so the Huang–Rhys factor is 7.5. That makes the band 0.14 eV wide at half its height in the cold, and 0.22 eV at 300 K. The two states' parabolas cross 0.73 eV up, which is the classical barrier to capture without light. Any error in HSE06's gap passes into these energies. Stiff modes rule the phonons' mean energy, so the Huang–Rhys factor is a lower bound. This isn't the light of a transition within Ru's own d or f shells, which wasn't calculated. In our tests of an earlier version of this method in GaN, emission peaks were 0.15 to 0.9 eV too low, or 4 to 26% of its gap.", "Each layer's mean position in its plane was held, since in a supercell one defect can make whole layers slide, as it couldn't in a large crystal. Where Ru has a partly filled d or f shell, its levels are less sure, since r²SCAN misplaces such a shell. The spin isn't settled, since in the first supercell, with two unpaired electrons the charge of 0 lies only about 0.14 eV higher than with none; and with three unpaired electrons the charge of −1 lies only about 0.12 eV higher than with one. That near the valence-band top, and at so high a charge, (+2/+1) may not lie in the gap at all, given the error of the correction for the cell's size. No sure result came of the search for a distortion that traps a hole at a charge of −2, so a lower state at a charge of −1 may have been missed.", "These further numbers aren't settled. At a charge of −1 the search for a trapped hole found one that is bound by 1.38 eV, but its level reached the gap's other edge, where this method can't follow it.", "With the Fermi level at the valence-band top, the formation energy is 9.39 eV at a charge of −4. By these runs that charge is never stable, and in a larger cell the defect may not keep it.", "The size correction reaches 1.6 eV in the first supercell, so the energy at a charge of −3 is less sure. The level (+2/+1) lies inside r²SCAN's own valence band, and would leave the gap if it moved with that edge to HSE06's.", "The chemical potentials rest on energies at 0 K in r²SCAN+rVV10, by our DFT code, of the elements, the host and any competing phases, each relaxed within its symmetry and searched for lower magnetic states in small cells. Those phases were picked from lists of known and predicted crystals by earlier calculations and learned potentials' estimates, so one may have been missed. Unmeasured cells that seem to be only the host with a little of the guest weren't counted.", "The formation energy depends only on the difference between the two chemical potentials, and other pairs may give the same."], "on HSE06": ["Our DFT code then relaxed the perfect cell and eleven of the defect's structures in HSE06, on the same lattice but without dispersion forces. The perfect cell's atoms moved by up to 0.02 Å, which gained 0.12 eV, and the defect's structures were given the same moves beforehand. The valence-band top and the gap of 1.30 eV are HSE06's by our DFT code for the crystal's own cell, whose atoms were relaxed likewise, but on a k-mesh and with its symmetry kept. That narrowed the gap by 0.13 eV.", "At each structure's end our DFT code searched for a lower electronic state, with the net spin free. The atoms were held in that search, so it can miss a state that is lower only once they have moved. For the states that count it found none more than 0.03 eV lower.", "At a charge of −2 the defect was also relaxed from the structure and spin that it has in DD-RSH-CAM, which gave no clearly lower state that it holds tightly.", "With r²SCAN+rVV10, VASP also relaxed the states that are stable or nearly so in a larger supercell, of 96 atoms whose images lie 12.7 Å apart, and corrected them likewise. That changed their energies by +0.06 eV at +2, +0.04 eV at +1, +0.05 eV at 0, +0.06 eV at −1 and +0.08 eV at −2. In that cell they and the perfect crystal were last relaxed with four k-points in place of one, which by itself changed their energies by up to 0.09 eV. HSE06 wasn't run in that cell, and its energies at those charges are given the same changes. Any other charge takes the change of the nearest one that was repeated.", "As the Fermi level rises through the gap, the defect's charge goes from +1 to 0, then −1. (+1/0) lies 0.35 eV above the valence-band top and 0.95 eV below the conduction-band bottom. (0/−1) lies 1.02 eV above the valence-band top and 0.28 eV below the conduction-band bottom.", "Counting from the valence-band top, the study from r²SCAN+rVV10's energies, in HSE06's gap of 1.43 eV on r²SCAN's structure, has (+2/+1) at 0.15 eV; (+1/0) at 0.57 eV; (0/−1) at 1.17 eV.", "At a charge of −1, with one unpaired electron and 55% of the atoms' spin on one Mo and one Ru, it has 6 S at 2.31 to 2.39 Å, where Mo had 6 S at 2.39 Å, and lies 0.3 Å off the site. At a charge of 0, it has 6 S at 2.30 to 2.38 Å, where Mo had 6 S at 2.39 Å, and lies 0.3 Å off the site. At a charge of +1, with one unpaired electron and 64% of the atoms' spin on two Mo and one Ru, it has 6 S at 2.33 to 2.38 Å, where Mo had 6 S at 2.39 Å.", "The defect's own relaxation in HSE06 gained 0.00 eV at +2, 0.00 eV at +1, 0.00 eV at 0, 0.01 eV at −1, 0.01 eV at −2, 0.07 eV at −3 and 0.04 eV at −4.", "At a charge of +1 the defect can capture an electron from the conduction-band bottom, which frees 0.95 eV. The atoms then move, by 2.0 amu^½ Å in mass-weighted distance, and give 0.20 eV to phonons, so the emission peaks at 0.75 eV. By the forces that set off that motion, the phonons' mean energy is 25 meV, and so the Huang–Rhys factor is 8.2. That makes the band 0.17 eV wide at half its height in the cold, and 0.25 eV at 300 K. The two states' parabolas cross 0.69 eV up, which is the classical barrier to capture without light. Any error in HSE06's gap passes into these energies. Stiff modes rule the phonons' mean energy, so the Huang–Rhys factor is a lower bound. This isn't the light of a transition within Ru's own d or f shells, which wasn't calculated. This hybrid's light, as it's calculated here, wasn't checked against measurement.", "Each layer's mean position in its plane was held, since in a supercell one defect can make whole layers slide, as it couldn't in a large crystal. Where Ru has a partly filled d or f shell, its levels are less sure, since its starting structures and spins come from semilocal functionals, and a hybrid too can misplace such a shell. No sure result came of the search for a distortion that traps a hole at a charge of −2, so a lower state at a charge of −1 may have been missed."], "on DD-RSH-CAM": ["Our DFT code then relaxed the perfect cell and eleven of the defect's structures in DD-RSH-CAM, on the same lattice but without dispersion forces. The perfect cell's atoms moved by up to 0.02 Å, which gained 0.13 eV, and the defect's structures were given the same moves beforehand. The valence-band top and the gap of 1.32 eV are DD-RSH-CAM's by our DFT code for the crystal's own cell, whose atoms were relaxed likewise, but on a k-mesh and with its symmetry kept. That narrowed the gap by 0.13 eV. DD-RSH-CAM's share of exact exchange falls from 100% at short range to 8% at long range, which is the inverse of the crystal's electronic permittivity, and is half way between at 0.3 Å. Where a band edge is made of d levels whose shell isn't full, DD-RSH-CAM's gap can be far too wide: by 1 to 3 eV in the monoxides from MnO to NiO (Liu et al., 2020, J. Phys.: Condens. Matter 32, 015502). In our tests it is 0.7 eV too wide in TiO₂, whose shell is empty, and in LiCoO₂, whose cobalt has no moment, it is 6.5 eV where HSE06 gives 4.2.", "At each structure's end our DFT code searched for a lower electronic state, with the net spin free. The atoms were held in that search, so it can miss a state that is lower only once they have moved. At a charge of −2 the state that counts is that search's, with opposed moments and no net spin, and lies 0.04 eV below the state with no net spin from which the search began, which is part of its gain on relaxing.", "At a charge of −2 the defect was also relaxed from the structure and spin that it has in HSE06, which gave no clearly lower state that it holds tightly.", "With r²SCAN+rVV10, VASP also relaxed the states that are stable or nearly so in a larger supercell, of 96 atoms whose images lie 12.7 Å apart, and corrected them likewise. That changed their energies by +0.06 eV at +2, +0.04 eV at +1, +0.05 eV at 0, +0.06 eV at −1 and +0.08 eV at −2. In that cell they and the perfect crystal were last relaxed with four k-points in place of one, which by itself changed their energies by up to 0.09 eV. DD-RSH-CAM wasn't run in that cell, and its energies at those charges are given the same changes. Any other charge takes the change of the nearest one that was repeated.", "As the Fermi level rises through the gap, the defect's charge goes from +1 to 0, then −1. (+1/0) lies 0.36 eV above the valence-band top and 0.96 eV below the conduction-band bottom. (0/−1) lies 0.97 eV above the valence-band top and 0.35 eV below the conduction-band bottom.", "Counting from the valence-band top, the study from r²SCAN+rVV10's energies, in HSE06's gap of 1.4 eV, has (+2/+1) at 0.15 eV; (+1/0) at 0.57 eV; (0/−1) at 1.17 eV. That puts (+2/+1) 1.28 eV, (+1/0) 0.86 eV and (0/−1) 0.25 eV below HSE06's conduction-band bottom.", "At a charge of −1, with one unpaired electron and 74% of the atoms' spin on three Mo and one Ru, it has 6 S at 2.31 to 2.39 Å, where Mo had 6 S at 2.39 Å, and lies 0.3 Å off the site. At a charge of 0, it has 6 S at 2.30 to 2.38 Å, where Mo had 6 S at 2.39 Å, and lies 0.3 Å off the site. At a charge of +1, with one unpaired electron and 64% of the atoms' spin on one Ru and two Mo, it has 6 S at 2.33 to 2.37 Å, where Mo had 6 S at 2.39 Å.", "The defect's own relaxation in DD-RSH-CAM gained 0.00 eV at +2, 0.00 eV at +1, 0.00 eV at 0, 0.01 eV at −1, 0.05 eV at −2, 0.08 eV at −3 and 0.03 eV at −4.", "At a charge of +1 the defect can capture an electron from the conduction-band bottom, which frees 0.96 eV. The atoms then move, by 2.2 amu^½ Å in mass-weighted distance, and give 0.21 eV to phonons, so the emission peaks at 0.75 eV. By the forces that set off that motion, the phonons' mean energy is 23 meV, and so the Huang–Rhys factor is 9.1. That makes the band 0.17 eV wide at half its height in the cold, and 0.25 eV at 300 K. The two states' parabolas cross 0.66 eV up, which is the classical barrier to capture without light. Any error in DD-RSH-CAM's gap passes into these energies. Stiff modes rule the phonons' mean energy, so the Huang–Rhys factor is a lower bound. This isn't the light of a transition within Ru's own d or f shells, which wasn't calculated. This hybrid's light, as it's calculated here, wasn't checked against measurement.", "Each layer's mean position in its plane was held, since in a supercell one defect can make whole layers slide, as it couldn't in a large crystal. Where Ru has a partly filled d or f shell, its levels are less sure, since its starting structures and spins come from semilocal functionals, and a hybrid too can misplace such a shell. No sure result came of the search for a distortion that traps a hole at a charge of −2, so a lower state at a charge of −1 may have been missed."]}, "run_times": ["HSE06 single point, with a search for lower states, in our DFT code, 2 runs (48 atoms): 96 to 235 s each on 8 vCPUs (AMD EPYC, Intel Xeon).", "HSE06 relaxation, with a search for lower states, in our DFT code, 12 runs (48 atoms): 135 to 2,643 s each on 8 vCPUs (AMD EPYC, Intel Xeon).", "HSE06 band edges of the host in our DFT code, 2 runs (3 atoms): 19 to 21 s each on 16 vCPUs (Intel Xeon).", "HSE06 relaxation of the host's own cell in our DFT code (3 atoms): 12 s on 8 vCPUs (AMD EPYC).", "DD-RSH-CAM single point, with a search for lower states, in our DFT code, 2 runs (48 atoms): 285 to 827 s each on 8 vCPUs (Intel Xeon).", "DD-RSH-CAM relaxation, with a search for lower states, in our DFT code, 12 runs (48 atoms): 213 to 2,266 s each on 8 vCPUs (AMD EPYC, Intel Xeon).", "DD-RSH-CAM band edges of the host in our DFT code, 2 runs (3 atoms): 25 to 49 s each on 16 vCPUs (Intel Xeon).", "DD-RSH-CAM relaxation of the host's own cell in our DFT code (3 atoms): 15 s on 8 vCPUs (Intel Xeon).", "HSE06 single point of a reference in our DFT code, 2 runs (1 to 2 atoms): 25 to 35 s each on 8 vCPUs (AMD EPYC).", "r²SCAN+rVV10 single point, with a search for lower states, in our DFT code, 5 runs (48 atoms): 61 to 107 s each on 8 vCPUs (AMD EPYC, Intel Xeon).", "r²SCAN+rVV10 single point of a reference in our DFT code, 2 runs (1 to 2 atoms): 4 s each on 8 vCPUs (AMD EPYC).", "G₀W₀ of the host in our DFT code (3 atoms): 116 s on 16 vCPUs (Intel Xeon).", "G₀W₀ of a doped supercell in our DFT code, 2 runs (48 atoms): 39 to 105 s each on 16 vCPUs (AMD EPYC, Intel Xeon)."]}